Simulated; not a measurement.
{"formula": "Co4Nb2O9", "space_group": "P-3c1", "property": "relaxed structure and formation energy", "method": {"name": "r²SCAN+U (U = 2.3 eV on Co)", "program": "dft", "known_error": "On oxides and halides with a U in our tests, it missed measured formation enthalpies by 0.03 eV per atom and volumes by 1% on average. Its competing phases and elements may have used any of our builds. Put on one zero, their energies agreed within 0.13 meV per atom in nine of ten, but about one magnetic run in fifty ended in another state."}, "notes": ["A learned potential took the relaxation's first steps, and DFT finished it. No distortion of lower symmetry was looked for, except any that an order of spins or orbitals brings, so the crystal may be unstable against one.", "The hull is built from a list of measured and predicted phases of these elements, in the same method. Most of those were relaxed by a learned potential and then loosely by DFT, which in a few left the potential's cell as it was.", "The energies of the metals with a U, and of O₂, F₂ and Cl₂, each have a shift that is fitted to measured formation enthalpies.", "A label such as Co1 counts that element's sites, in the structure's order.", "The formation energy is relative to Co's fitted energy, bcc Nb and O₂'s fitted energy.", "In our tests on oxides, the gap in r²SCAN with a U missed measured ones by 0.5 eV on average, and was about as often too wide as too narrow.", "r²SCAN+U can choose the wrong magnetic order, or give one to a crystal that really has none."], "caution": "Some of these results are doubtful; see the notes after them.", "structure": {"cell": {"a": 5.183, "c": 14.096}, "sites": [["Co", "4d", "1/3", "2/3", 0.0158], ["Co", "4d", "1/3", "2/3", 0.3056], ["Nb", "4c", 0, 0, 0.1415], ["O", "6f", 0.2874, 0, 0.25], ["O", "12g", 0.023, 0.3421, 0.9158]], "relaxed_in": "r²SCAN+U (U = 2.3 eV on Co)", "before_relaxation": {"source": "a measured one from the Crystallography Open Database", "space_group": "P-3c1", "cell": {"a": 5.174, "c": 14.146}, "sites": [["Co", "4d", "1/3", "2/3", 0.0138], ["Co", "4d", "1/3", "2/3", 0.307], ["Nb", "4c", 0, 0, 0.1422], ["O", "6f", 0.2876, 0, 0.25], ["O", "12g", 0.0235, 0.3414, 0.9153]]}}, "values": {"formation_energy_eV_per_atom": -2.091, "energy_above_hull_meV_per_atom": 1, "band_gap_eV": 2.58, "gap_is_direct": true, "least_direct_gap_eV": 2.58, "density_g_per_cm3": 5.73, "volume_Å3_per_atom": 10.93, "magnetic_order": "antiferromagnetic", "kind_of_order_is_decided_in_this_method": true, "net_moment_μB_per_formula_unit": 0.0, "dimensions_of_bonding": 3, "is_polar": false, "nearest_neighbours_Å": {"Nb–O": 1.9, "Co–O": 2.02}, "neighbours": {"Co1": "6 O (3 at 2.06 and 3 at 2.17 Å) [CoO₆ octahedron, angles 82 to 100°]", "Co2": "6 O (3 at 2.02 and 3 at 2.26 Å) [CoO₆ octahedron, uneven bonds, angles 78 to 106°]", "Nb": "6 O (3 at 1.90 and 3 at 2.13 Å) [NbO₆ octahedron, uneven bonds, angles 74 to 103°]", "O1": "2 Co at 2.02 Å and 2 Nb at 2.13 Å", "O2": "1 Nb at 1.90 Å and 3 Co (1 at 2.06, 1 at 2.17 and 1 at 2.26 Å)"}, "shortest_distances_of_other_pairs_Å": {"Co–Co": 2.96, "Nb–Nb": 3.06, "Co–Nb": 3.08}, "lowest_mixture_of_other_formulas": [{"formula": "CoNb2O6", "space_group": "Pbcn", "share_of_atoms": 0.6, "formation_energy_eV_per_atom": -2.664, "structure_is_from": "the Materials Project"}, {"formula": "CoO", "space_group": "P6_3mc", "share_of_atoms": 0.4, "formation_energy_eV_per_atom": -1.233, "structure_is_from": "the Materials Project"}], "energy_above_that_mixture_meV_per_atom": 1}, "measured": ["Measured at 297 K: a = 5.174 Å and c = 14.146 Å (Acta Crystallographica E, 2006; COD 2208889). The relaxed volume is the same. In the measured cell, the relaxed fractional coordinates put every atom within 0.03 Å of its measured place.", "The measured magnetic order is antiferromagnetic, in ferromagnetic chains along c, coupled antiferromagnetically, at 5 K, by neutron diffraction, on a single crystal (Ding et al., arXiv:2002.10599, 2020).", "The measured ordered moment of its Co atoms is 2.82 μB, at 5 K, by neutron diffraction, on a single crystal (Ding et al., arXiv:2002.10599, 2020).", "Another published value of the ordered moment of its Co atoms is 2.52 μB, the larger of two Co sites' moments, at 5 K, by neutron diffraction, on a powder (Deng et al., arXiv:1705.04017, 2017).", "The measured Néel temperature is 27 K, by magnetic susceptibility, on a single crystal (Ding et al., arXiv:2002.10599, 2020).", "The measured direction of the moments is in the basal plane, at 5 K, by neutron diffraction, on a single crystal (Ding et al., arXiv:2002.10599, 2020).", "A real order can be non-collinear, or repeat over a longer distance than any of the few arrangements that are calculated.", "An ordered moment that is measured by neutrons includes the orbital part, and in an antiferromagnet is lowered by zero-point fluctuations of the spins, while a calculated one is the spin within a sphere.", "Measured: volume 10.96 Å³/atom (diffraction)."], "notes_on_the_results": {"notes": ["Through its 6 O, Co1 shares a face with 1 Co, edges with 3 Co, and corners with 3 Co (Co–O–Co 129°) and 6 Nb. Through its 6 O, Co2 shares a face with 1 Co, edges with 3 Nb, and corners with 6 Co (Co–O–Co 114 to 129°) and 3 Nb. Through its 6 O, Nb shares a face with 1 Nb, edges with 3 Co, and corners with 9 Co.", "The CoO in the mixture lies 4 meV per atom below its usual form, which is in space group Fm-3m (COD 1533087).", "No other structure of this formula was found to lie lower.", "The relaxed crystal is itself among the listed phases, and the Materials Project or the COD lists a sample in its space group.", "Occupations of the d shells' natural orbitals, out of 1 for each spin, with U = 2.3 eV on Co: Co1, majority 1.00 × 3, 0.99 × 2 and minority 0.99 × 2, 0.11 × 2, 0.04; Co2, majority 1.00 × 3, 0.99 × 2 and minority 0.99 × 2, 0.12 × 2, 0.04.", "The electrons with a U may settle in several states, and this is the lowest that a search found in this cell.", "The band gap is direct, at M."]}, "run_times": {"relaxation_and_ground_state": ["The learned potential PET-OMat, first guess at the structure, which DFT may not use (30 atoms): 7 s on 4 vCPUs (Intel Xeon).", "r²SCAN+U single point, 22 runs: from 8 s (30 atoms, 36 k-points, light settings) to 2.8 min (60 atoms, 18 k-points, spin-polarised, light settings) on 4 vCPUs, summing to 14 min.", "r²SCAN+U single point, 39 runs (spin-polarised): from 7 s (30 atoms, 36 k-points, light settings) to 42 s (60 atoms, 18 k-points, light settings) on 16 vCPUs, summing to 11 min.", "r²SCAN+U search for the lowest filling of the orbitals, 2 runs (30 atoms, 9 k-points, spin-polarised, light settings): 32 s to 3.2 min each on 4 vCPUs (Intel Xeon).", "r²SCAN+U relaxation (30 atoms, 36 k-points, spin-polarised, 6 steps): 12 s on 16 vCPUs (AMD EPYC).", "r²SCAN+U single point with band energies (30 atoms, 144 k-points, bands at 48 k-points, spin-polarised): 57 s on 16 vCPUs (Intel Xeon).", "r²SCAN+U single point with band energies (30 atoms, 144 k-points, bands at 11 k-points, spin-polarised): 3.2 min on 4 vCPUs (Intel Xeon Platinum 8259CL).", "Together these used 4.6 vCPU-hours."]}}